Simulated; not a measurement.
{"formula": "SrCaMo2O8", "space_group": "I-4m2", "property": "lattice thermal conductivity", "of": {"temperature_K": 600}, "method": {"name": "the phonons' Boltzmann equation with three-phonon, four-phonon and isotope scattering, and wave-like tunnelling between branches, on forces from r²SCAN", "program": "The DFT code, phono3py 4.13 and FourPhonon 1.3, with our own scripts for the force constants", "known_error": "In our tests near 300 K, some in PBEsol, crystals that were too anharmonic for this method or had imaginary modes came out at 0.3 to 4 times the measured value."}, "notes": ["Sr and Ca are ordered here on sites with like surroundings, over which a real sample may mix them at random. The conductivity is the ordered model's. Scattering by disorder is left out, so the disordered alloy's may be several times lower, above all where it mixes unlike masses.", "An element's sites are numbered in the order in which the structure lists them.", "Wavevectors q are in the reciprocal axes of the conventional cell.", "The remaining notes are on the crystal's structure and ground state.", "In a wide-gap oxide of Ti, V, Nb, Ta, Mo or W, the gap in r²SCAN is typically 0 to 15% below the measured edge of absorption, by our tests."], "caution": "Some of these results are doubtful; see the notes after them.", "values": {"conductivity_W_per_m_K": null}, "structure": {"cell": {"a": 7.53, "c": 6.707}, "sites": [["Sr", "2a", 0, 0, 0], ["Ca", "2c", 0, 0.5, 0.25], ["Mo", "2b", 0, 0, 0.5], ["Mo", "2d", 0, 0.5, 0.75], ["O", "8i", 0.187, 0, 0.6598], ["O", "8i", 0.3184, 0, 0.084]], "relaxed_in": "r²SCAN", "starting_structure": "a calculated one from the Alexandria database"}, "ground_state": {"method": "r²SCAN", "program": "dft", "energy_above_hull_meV_per_atom": 51, "magnetic_order": "none"}, "notes_on_the_results": {"notes": ["The conductivity isn't settled, since at 600 K the calculated widths of its phonons are on average 24.8% of their frequencies, counting none as over 100%, and we trust this perturbation theory only up to 8%. Without four-phonon scattering, whose calculated rates are unsure once they are so high, the mean width would be 9.6%. The fitted force constants give no imaginary phonon.", "The solution itself came to 1.01 W/(m K), as a mean over directions. That and the figures below may be far off, and count as no values. In our tests, crystals that were too anharmonic mostly came out at 0.4 to 0.9 times their measured conductivities, but CuI at 4 times. The force constants were fitted to the forces in 118 randomly displaced supercells, with Born charges found by perturbation theory with r²SCAN.", "By direction, the solution came to 1.02 W/(m K) in the plane of a and b, and 1.00 along c.", "The heat capacity is 2.39 MJ/(m³ K). In displacements as large as classical thermal motion's, the cubic forces are 20% of the harmonic ones. The strongest bonds set that figure, which says little of a loosely held atom. Over all the modes, most of which carry little heat, the phonons' widths are on average 24.8% of their frequencies, and would be 9.6% without four-phonon scattering. Four-phonon collisions make 40% of the scattering of those that carry the heat.", "Half of the heat is carried by phonons below 47 cm⁻¹, and nine tenths below 209, in a spectrum that reaches 951 and whose widest gap runs from 419 to 823. Half is carried by free paths of over 4.5 nm, in modes that hold 0.84% of the heat capacity. Half is carried by phonons that are faster than 2.6 km/s, and half by those that live longer than 1.3 ps. These medians follow whichever modes still carry the heat, so more scattering can raise them.", "By frequency, in steps of 50 cm⁻¹ from zero, the shares of the heat are 56, 21, 10, 3, 2, 1 and 3%, with 5% above 350. By branch, counted from the lowest at each wavevector, the first 6 carry 33, 27, 13, 1, 1 and 2%, and the other 30 together 23%.", "These are the 8 modes with the largest shares of the heat on this mesh of 686 wavevectors, each with its number of equivalent wavevectors, its frequency, speed and lifetime, and their joint share: branch 2 at q = (1/7, 0, 0), ×4, 16 cm⁻¹, 2.5 km/s, 18 ps, 5.5%; branch 3 at q = (1/7, 0, 0), ×4, 37 cm⁻¹, 5.5 km/s, 2.5 ps, 3.8%; branch 3 at q = (1/7, 0, 1/7), ×8, 52 cm⁻¹, 5.3 km/s, 1.3 ps, 3.4%; branch 2 at q = (2/7, 1/7, 0), ×8, 38 cm⁻¹, 4.4 km/s, 2.2 ps, 2.9%; branch 3 at q = (0, 0, 1/7), ×2, 44 cm⁻¹, 6.0 km/s, 2.8 ps, 2.9%; branch 2 at q = (1/7, 0, 1/7), ×8, 34 cm⁻¹, 3.5 km/s, 2.5 ps, 2.8%; branch 1 at q = (1/7, 0, 1/7), ×8, 19 cm⁻¹, 2.2 km/s, 6.3 ps, 2.8%; branch 1 at q = (2/7, 1/7, 1/7), ×16, 40 cm⁻¹, 3.4 km/s, 1.8 ps, 2.7%. The modes nearest Γ also stand for the longer waves that the mesh misses, so their shares, and those of the lowest frequencies, depend on the mesh. The four-phonon rates are sampled at random, so the lifetime and share of a mode that is scattered mostly that way can be far off.", "It would be 47% higher without four-phonon scattering, the same with one isotope of each element, and the same by relaxation times, which treat every collision as resisting the flow. Tunnelling between modes gives 55% of it, or 0.56 W/(m K), which is left out of the shares of the heat above. Our own correction for the longest sound waves, which phono3py's mesh samples poorly, gives 6% of the conductivity. In grains of 100 nm, whose walls scatter every phonon, it is 0.97 W/(m K), or 96% as much. That includes 0.56 W/(m K) of tunnelling, which was calculated again with the walls' scattering added to the modes' widths. Of the heat in those grains, tunnelling aside, half is carried below 49 cm⁻¹ and nine tenths below 222, and the lowest three branches carry 71%. Tunnelling isn't calculated again for the mean values without four-phonon scattering and with one isotope of each element, but is held at 0.56 W/(m K).", "By the fitted force constants, the lowest optical mode at Γ is 55 cm⁻¹, moving the atoms mostly perpendicular to c, with 100% of its kinetic energy on O (72% on O2 and 28% on O1); and the lowest mode of the waves that double the cell, at the zone-boundary point q = (0, 0, 1), is 40 cm⁻¹, moving the atoms mostly perpendicular to c, with 44% of its kinetic energy on Mo (27% on Mo2 and 17% on Mo1), 26% on O (16% on O2) and 22% on Sr. Under 40 cm⁻¹ the fit can be off by tens of cm⁻¹, and can hide a weak instability. A mode can be low because its atoms are heavy, so these shares needn't show which atom is held most loosely.", "At 600 K its phonons are strongly damped. Heat then also shifts their frequencies, which is left out, and can change the value by a third or more. The widths and the four-phonon share may be too high, and the conductivity too low, since the crystal has stiff bonds, with phonons up to 951 cm⁻¹, and where such bonds swing, as in a molecular ion, this method can overstate four-phonon scattering.", "A separate calculation of its harmonic spectrum, by frozen waves, found no imaginary mode at its own wavevectors."]}, "run_times": {"this_property": ["Drawing of randomly displaced supercells: 1 s on 4 vCPUs (AMD EPYC).", "r²SCAN single point, 90 runs: from 11 s (36 atoms, 4 k-points) to 36 s (60 atoms, 4 k-points) on 4 vCPUs (AMD EPYC), summing to 35 min.", "r²SCAN single point, 32 runs: from 9 s (48 atoms, 2×2×2 k-mesh) to 17 s (60 atoms, 2×2×2 k-mesh) on 16 vCPUs (AMD EPYC), summing to 6.1 min.", "r²SCAN DFPT permittivity and Born charges with their ground state (12 atoms, 45 k-points, further k-points of its own for the field's response): 20 s on 4 vCPUs (AMD EPYC).", "phono3py and FourPhonon, phonon Boltzmann transport with three-phonon scattering and randomly sampled four-phonon processes, after a fit of force constants to given forces (12 atoms, 686 three-phonon q-points): 5.3 min on 16 vCPUs (AMD EPYC).", "Together these used 5.4 vCPU-hours."]}}